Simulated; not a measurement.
{"formula": "CsPtWO6", "space_group": "Imma", "property": "relaxed structure and formation energy", "method": {"name": "r²SCAN", "program": "our DFT code", "known_error": "On oxides and halides in our tests, it missed measured formation enthalpies by 0.07 eV per atom and volumes by 1% on average. Its competing phases and elements may have used any of our builds. Put on one zero, their energies agreed within 0.13 meV per atom in nine of ten, but about one magnetic run in fifty ended in another state."}, "notes": ["A learned potential took the relaxation's first steps, and DFT finished it. No distortion of lower symmetry was looked for, except any that an order of spins or orbitals brings, so the crystal may be unstable against one.", "The values with spin–orbit coupling rest on a further run, with no atom moved and the spins started along c. All the others leave it out. In our tests on six compounds, our DFT code and VASP differed by 0.01 eV per atom on average in the coupling's effect on the formation energy.", "The hull is built from a list of measured and predicted phases of these elements, in the same method. Most of those were relaxed by a learned potential and then loosely by DFT, which in a few left the potential's cell as it was.", "In our tests the cohesive energies of 22 transition metals missed by 0.4 eV per atom on average, and a compound carries its elements' errors in proportion.", "The states at the Fermi level are averaged over about 0.1 eV.", "A label such as O1 counts that element's sites, in the structure's order.", "The formation energy is relative to bcc Cs, fcc Pt, bcc W and O₂ molecules.", "Our list of phases has no other structure of this formula, so none was compared.", "Without a U, r²SCAN can turn an insulating oxide or halide with moments into a metal.", "r²SCAN can give a metal moments that are too large, or that the real one lacks, and can choose the wrong order."], "caution": "Some of these results are doubtful; see the notes after them.", "values": {"formation_energy_eV_per_atom": -1.61, "energy_above_hull_meV_per_atom": 62, "cohesive_energy_eV_per_atom": 5.1, "band_gap_eV": 0.0, "states_at_fermi_level_per_eV_per_atom": 0.31, "unenhanced_sommerfeld_coefficient_mJ_per_K2_per_mol_of_atoms": 0.73, "density_g_per_cm3": 7.52, "volume_Å3_per_atom": 14.91, "magnetic_order": "ferromagnetic", "kind_of_order_is_decided_in_this_method": true, "net_moment_μB_per_formula_unit": 0.44, "formation_energy_with_spin_orbit_eV_per_atom": -1.625, "band_gap_with_spin_orbit_eV": 0.0, "dimensions_of_bonding": 3, "is_polar": false, "nearest_neighbours_Å": {"W–O": 1.89, "Pt–O": 1.94, "Cs–O": 3.13}, "neighbours": {"Cs": "18 O (6 at 3.13 to 3.22 and 12 at 3.62 to 3.70 Å)", "Pt": "6 O (2 at 1.94 and 4 at 1.97 Å) [PtO₆ octahedron, angles 86 to 94°]", "W": "6 O (4 at 1.89 and 2 at 1.93 Å) [WO₆ octahedron]", "O1": "2 Pt at 1.94 Å (134° apart) and 1 Cs at 3.13 Å", "O2": "2 W at 1.93 Å (142° apart) and 3 Cs (1 at 3.22 and 2 at 3.62 Å)", "O3": "1 W at 1.89 Å, 1 Pt at 1.97 Å (W–O–Pt 140°) and 3 Cs (1 at 3.17, 1 at 3.66 and 1 at 3.70 Å)"}, "shortest_distances_of_other_pairs_Å": {"Pt–Pt": 3.56, "Pt–W": 3.63, "W–W": 3.66}, "lowest_mixture_of_other_formulas": [{"formula": "Cs6W11O36", "space_group": "R-3c", "share_of_atoms": 0.368, "formation_energy_eV_per_atom": -2.405}, {"formula": "PtO2", "space_group": "Pnnm", "share_of_atoms": 0.333, "formation_energy_eV_per_atom": -0.625, "structure_is_from": "the Materials Project"}, {"formula": "Cs2WO4", "space_group": "Pnma", "share_of_atoms": 0.243, "formation_energy_eV_per_atom": -2.377, "structure_is_from": "the Materials Project"}, {"formula": "O2", "space_group": "C2/m", "share_of_atoms": 0.056, "formation_energy_eV_per_atom": -0.028, "structure_is_from": "the Materials Project"}], "energy_above_that_mixture_meV_per_atom": 62}, "structure": {"cell": {"a": 7.116, "b": 7.317, "c": 10.307}, "sites": [["Cs", "4e", 0, 0.25, 0.6273], ["Pt", "4c", 0.25, 0.25, 0.25], ["W", "4a", 0, 0, 0], ["O", "4e", 0, 0.25, 0.3239], ["O", "4e", 0, 0.25, 0.9395], ["O", "16j", 0.1897, 0.0599, 0.1213]], "relaxed_in": "r²SCAN", "before_relaxation": {"source": "a calculated one from the Alexandria database", "space_group": "Imma", "cell": {"a": 7.219, "b": 7.438, "c": 10.459}, "sites": [["Cs", "4e", 0, 0.25, 0.6259], ["Pt", "4c", 0.25, 0.25, 0.25], ["W", "4a", 0, 0, 0], ["O", "4e", 0, 0.25, 0.323], ["O", "4e", 0, 0.25, 0.9386], ["O", "16j", 0.192, 0.0584, 0.1214]]}}, "notes_on_the_results": {"notes": ["Through its 6 O, Pt shares corners with 2 Pt (Pt–O–Pt 134°) and 4 W. Through its 6 O, W shares corners with 4 Pt and 2 W (W–O–W 142°). That count leaves out Cs.", "In its magnetic order, a distortion shifts atoms by up to 0.02 Å, which is averaged out in the structure that is given.", "Its states at the Fermi level have no value with spin–orbit coupling, since the ground state and the further runs with it and without it don't all have the same net moment, which may or may not be the coupling's doing.", "Spin–orbit coupling takes its largest spin moment from 0.30 to 0.13 μB."]}, "run_times": {"relaxation_and_ground_state": ["The learned potential PET-MAD, first guess at the structure, which DFT may not use (18 atoms): 18 s on 4 vCPUs (AMD EPYC).", "Our DFT code, r²SCAN single point, 5 runs (18 atoms): from 10 s (72 k-points, light settings) to 39 s (48 k-points, spin-polarised) on 4 vCPUs (Intel Xeon), summing to 1.9 min.", "Our DFT code, r²SCAN single point, 11 runs: from 7 s (18 atoms, 384 k-points) to 2.4 min (36 atoms, 192 k-points, spin-polarised) on 16 vCPUs, summing to 7.3 min.", "Our DFT code, r²SCAN relaxation, 5 runs: from 11 s (18 atoms, 144 k-points, 5 steps) to 3.5 min (36 atoms, 72 k-points, spin-polarised, 7 steps) on 16 vCPUs (Intel Xeon), summing to 11 min.", "Our DFT code, r²SCAN single point with band energies, 3 runs (36 atoms, 192 k-points, spin-polarised): from 3.1 min (bands at 31 k-points) to 8.0 min (bands at 149 k-points) on 16 vCPUs (Intel Xeon), summing to 14 min.", "Our DFT code, r²SCAN single point with density of states (36 atoms, 32 k-points, 256-point k-mesh for the density of states, spin-polarised): 62 s on 16 vCPUs (AMD EPYC).", "Our DFT code, r²SCAN+SOC single point with density of states (36 atoms, 32 k-points, 256-point k-mesh for the density of states): 5.5 min on 16 vCPUs (Intel Xeon).", "Together these used 11 vCPU-hours."]}}